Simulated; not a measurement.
{"property": "how strain changes a hop's barrier", "host": "zircon-type ZrSiO4", "formula": "ZrSiO4", "defect": "an interstitial N", "symbol": "N_i", "method": "Plane-wave PAW DFT, in a supercell of 180 sites with one k-point away from Γ, Gaussian smearing of 0.01 eV and no symmetry, at 0 K and without vibrations, dispersion or spin–orbit coupling. The starts are the lowest form and the highest saddle of the lowest path for long-range travel that a search with elastic bands had found in r²SCAN, without strain and with an older build. r²SCAN relaxed the atoms to 0.005 eV/Å without strain, and to 0.01 at each strain of the series. The saddle, to twice those forces, came from a minimum-mode search that tested its curvature and order once but not its ends, and was mostly followed by relaxations across that mode and our own Newton steps along it. HSE06 and PBEsol each moved the atoms again, without strain. Each method has its own lattice and elastic constants, and its cutoff's middle is 570 eV in r²SCAN, 510 eV in HSE06 and 510 eV in PBEsol. Each relaxed cell was searched for lower electronic states. A strained one starts from the unstrained structure and magnetic order, so another form may come lower under strain. Dipoles come from the stress less the perfect supercell's, averaged over the defect's own symmetry. Charged formation energies have Kumagai and Oba's correction, with r²SCAN's static permittivity and its slope in the strain. Their dipoles take the band edge's own slope, in place of the program's estimated offset. A barrier is a plain difference of energies.", "known_error": "This kind missed its check against measurements. The main methods missed five measured migration volumes, all small, by 93% of their mean size on average. Only one was in a host with a gap, germanium, where r²SCAN has the right sign but over twice the size. No saddle's anisotropy was checked. A migration volume can depend on the supercell's size, mostly in oxides and Ge. In r²SCAN a larger supercell changed 13 of 77 migration volumes by over 10% and 0.5 Å³, with a median of 19% among those. Ten of them were among the 32 in oxides, and two among the five in Ge.", "definitions": "Strain and stress are positive in tension. The conventional cell's a lies along x and its b in the plane of x and y, and tensors are listed as xx, yy, zz, yz, xz and xy. The elastic dipole is minus the formation energy's slope in the strain, with the atoms' chemical potentials fixed. The relaxation volume is that energy's slope in the pressure, where 1 Å³ is 6.24 meV/GPa. It's the crystal's change of volume at a fixed number of sites. An atom's listed neighbours are only its nearest, and may leave out bonds that are over about a tenth longer. A charged defect's values depend on where its electrons go, and have the Fermi level tied to the valence band's top unless they name the conduction band. Where a strain splits either edge, dipoles and slopes take its mean. The barrier is the saddle's energy over the lowest form's, which needn't lie beside it, and leaves out the defect's formation. The migration dipole is the saddle's less the mean over the lowest form's orientations, and a positive migration volume means that pressure raises the barrier. Under biaxial strain the crystal is a film on the named plane with a free face, and under uniaxial stress a bar along the named direction with free sides, both by linear elasticity. Slopes are for the printed orientation under each equivalent plane or direction. The series takes at each sign the one that lowers the energy most, as if the defect could turn, and does so for the form and the saddle separately, so it gives the easiest copy of this hop, which needn't be enough for long-range travel. The barrier's slopes hold only while a strain splits the lowest form's orientations by less than kT.", "notes": ["In its lowest form the added N has taken a site of O, and the lattice nearby has made room for the O that it ousted.", "Another form lay within 0.15 eV of the lowest, and could fall below it under strain.", "Another path's top lay within 0.15 eV of this saddle, and could come lower under strain.", "This charge needn't be the stable one at a given Fermi level."], "host_crystal": {"space_group": "I4_1/amd", "a_b_c_Å": {"r²SCAN": [6.623, 6.623, 5.988], "HSE06": [6.616, 6.616, 5.966], "PBEsol": [6.616, 6.616, 5.976]}, "volume_per_atom_Å3": {"r²SCAN": 10.94, "HSE06": 10.88, "PBEsol": 10.9}, "bulk_modulus_GPa": {"r²SCAN": 223, "HSE06": 223, "PBEsol": 217}, "elastic_constants_in_r²SCAN_GPa": {"C11": 417, "C12": 66, "C13": 154, "C33": 480, "C44": 110, "C66": 49}, "band_gap_eV": {"r²SCAN": 5.24, "HSE06": 6.49, "PBEsol": 4.7}, "gap_under_pressure_meV_per_GPa": {"r²SCAN": 27.6, "HSE06": 27.5, "PBEsol": 25.8}}, "lowest_form": {"charge": -3, "net_spin_μB": 0, "structure_in_r²SCAN": {"point_group_within_0.1_Å": "1", "in_words": "One N has 1 Si at 1.65 Å and 2 Zr at 2.06 to 2.14 Å, and lies on a site of O, which in the perfect crystal has 3 neighbours at a mean 2.01 Å. One O lies between the sites, with 2 Si at 1.74 to 1.79 Å and 1 Zr at 2.23 Å. One O has 1 Si at 1.67 Å, 1 Zr at 2.11 Å and 1 Zr at 2.39 Å, and lies 0.72 Å from a site of O, which in the perfect crystal has 3 neighbours at a mean 2.01 Å. The host's other largest moves are O by 0.61 Å.", "nearest_atoms_Å": ["O -1.04 0.78 -0.59", "O -0.45 -1.36 -0.41", "N 1.49 0.57 1.00", "Si 1.59 -0.64 2.12", "Si -1.56 -0.52 0.52", "Si -1.67 2.38 -0.87", "Zr 1.53 2.60 0.61", "Zr 1.48 -0.60 -0.79", "O -2.24 1.56 -2.25", "Zr -1.70 -0.53 -2.27"]}, "Bader_charges_and_volumes_in_r²SCAN": "N -1.95 e and 15.0 Å³; O -1.57 e and 11.0 Å³; O -1.47 e and 11.5 Å³; the perfect host's O -1.52 e and 13.3 Å³; the perfect host's Si +3.32 e and 2.8 Å³; the perfect host's Zr +2.77 e and 9.6 Å³", "elastic_dipole_eV": {"r²SCAN": [6.4, 5.3, 19.3, 0.6, 2.6, -0.9], "HSE06": [7.2, 5.9, 19.2, 0.6, 2.4, -1.0], "PBEsol": [5.7, 4.9, 16.6, 0.6, 2.4, -0.8]}, "relaxation_volume_Å3": {"r²SCAN": 6.2, "HSE06": 6.5, "PBEsol": 5.7}, "relaxation_volume_with_the_Fermi_level_at_the_conduction_band_Å3": {"r²SCAN": -7.0, "HSE06": -6.7, "PBEsol": -6.7}}, "saddle": {"charge": -3, "net_spin_μB": 0, "structure_in_r²SCAN": {"point_group_within_0.1_Å": "2", "in_words": "One N lies between the sites, with 2 Si at 1.84 to 1.85 Å and 2 Zr at 2.46 to 2.47 Å. One O has 1 Si at 1.71 Å, 1 Zr at 2.08 Å and 1 Zr at 2.26 Å, and lies 0.71 Å from a site of O, which in the perfect crystal has 3 neighbours at a mean 2.01 Å. The host's other largest moves are O by 0.72 Å, Si by 0.38 Å and Si by 0.37 Å.", "nearest_atoms_Å": ["O -1.18 -0.05 -0.22", "N 1.18 0.05 0.22", "Si -0.22 -0.97 0.86", "Si 2.57 -0.97 -0.43", "Zr -0.37 1.85 -0.48", "Zr -0.50 -1.22 -2.03", "O 3.53 -0.06 0.66", "Zr 2.71 1.84 0.92"]}, "Bader_charges_and_volumes_in_r²SCAN": "N -2.07 e and 13.8 Å³; O -1.45 e and 11.2 Å³", "elastic_dipole_eV": {"r²SCAN": [-1.4, -2.3, 15.6, 0.0, 5.2, 0.0], "HSE06": [-1.2, -1.5, 15.4, 0.0, 5.4, 0.0], "PBEsol": [-2.1, -2.7, 13.0, 0.0, 4.8, 0.0]}, "relaxation_volume_Å3": {"r²SCAN": 1.3, "HSE06": 1.5, "PBEsol": 0.7}, "relaxation_volume_with_the_Fermi_level_at_the_conduction_band_Å3": {"r²SCAN": -11.9, "HSE06": -11.8, "PBEsol": -11.8}}, "hop": {"largest_moves_between_its_ends": "N by (0.7, 0.0, 1.1) Å", "barrier_eV": {"r²SCAN": 1.61, "HSE06": 1.66, "PBEsol": 1.42}, "migration_dipole_eV": {"r²SCAN": [-7.2, -8.1, -3.7, 0.0, 5.2, 0.0], "HSE06": [-7.6, -8.0, -3.7, 0.0, 5.4, 0.0], "PBEsol": [-7.3, -7.9, -3.6, 0.0, 4.8, 0.0]}, "migration_volume_Å3": {"r²SCAN": -4.9, "HSE06": -5.0, "PBEsol": -5.0}, "slopes_of_the_barrier": {"meV_per_%_of_biaxial_strain": {"(0 0 1)": {"r²SCAN": 129, "HSE06": 133, "PBEsol": 129}}, "meV_per_%_of_strain_under_uniaxial_stress": {"[1 0 0]": {"r²SCAN": 57, "HSE06": 62, "PBEsol": 58}, "[0 1 0]": {"r²SCAN": 66, "HSE06": 65, "PBEsol": 64}}}, "classical_rates_with_an_assumed_prefactor_of_1e13_per_s": {"at_400_°C": {"log10_of_hops_per_s": {"r²SCAN": 0.9, "HSE06": 0.6, "PBEsol": 2.4}, "factor_at_1_GPa_of_pressure": {"r²SCAN": 1.7, "HSE06": 1.7, "PBEsol": 1.7}, "range_of_the_methods_in_decades": 1.9}}}, "agreement_of_the_methods": "Each of the defect's volumes and slopes has 3 methods. Of the 8 that aren't close to zero, they agree on every sign, and their range is a median 4% of the largest size.", "series_in_r²SCAN": {"hydrostatic_pressure": {"volume_change_%": [-1.5, 0.0, 1.5], "pressure_GPa": [3.48, 0.0, -3.21], "lowest_form": {"mean_distance_from_N_to_its_1_nearest_Si_Å": [1.647, 1.654, 1.66]}, "saddle": {"mean_distance_from_N_to_its_2_nearest_Si_Å": [1.843, 1.846, 1.849]}, "barrier_eV": [1.505, 1.611, 1.709]}, "biaxial_strain_on_(0 0 1)": {"strain_%": [-2.0, -1.0, 0.0, 1.0, 2.0], "stress_GPa": [-8.51, -4.05, 0.0, 3.64, 6.89], "volume_change_per_unit_strain": 1.36, "lowest_form": {"mean_distance_from_N_to_its_1_nearest_Si_Å": [1.645, 1.649, 1.654, 1.657, 1.661]}, "saddle": {"mean_distance_from_N_to_its_2_nearest_Si_Å": [1.842, 1.844, 1.846, 1.846, 1.845]}, "barrier_eV": [1.319, 1.473, 1.611, 1.73, 1.829]}, "uniaxial_stress_along_[1 0 0]_unless_another_is_named": {"strain_%": [-1.0, 0.0, 1.0], "stress_GPa": [-3.81, 0.0, 3.53], "volume_change_per_unit_strain": 0.65, "lowest_form": {"direction": ["[0 1 0]", null, "[1 0 0]"], "mean_distance_from_N_to_its_1_nearest_Si_Å": [1.651, 1.654, 1.655]}, "saddle": {"direction": ["[0 1 0]", null, "[1 0 0]"], "mean_distance_from_N_to_its_2_nearest_Si_Å": [1.846, 1.846, 1.847]}, "barrier_eV": [1.545, 1.611, 1.67]}}, "run_times": ["r²SCAN relaxation and search for lower states of the perfect supercell, in the DFT code (180 atoms): 416 s on 8 vCPUs (AMD EPYC).", "r²SCAN relaxation and search for lower states, in the DFT code (181 atoms): 342 s on 8 vCPUs (AMD EPYC 9755).", "r²SCAN relaxations and searches for lower states under strain of the perfect supercell, in the DFT code, 4 runs (180 atoms): 612 to 976 s each on 8 vCPUs (AMD EPYC).", "r²SCAN relaxations and searches for lower states under strain, in the DFT code (181 atoms): 2,975 s on 8 vCPUs (AMD EPYC 9755).", "r²SCAN saddle search and search for lower states, in the DFT code (181 atoms): 1,018 s on 8 vCPUs (AMD EPYC 9755).", "r²SCAN saddle searches and searches for lower states under strain, in the DFT code (181 atoms): 2,179 s on 8 vCPUs (AMD EPYC 9755).", "HSE06 relaxation and search for lower states of the perfect supercell, in the DFT code (180 atoms): 40 s on one H100.", "HSE06 relaxation and search for lower states, in the DFT code (181 atoms): 35 s on one H100.", "HSE06 saddle search and search for lower states, in the DFT code (181 atoms): 36 s on one H100.", "PBEsol relaxation and search for lower states of the perfect supercell, in the DFT code (180 atoms): 130 s on 8 vCPUs (AMD EPYC).", "PBEsol relaxation and search for lower states, in the DFT code (181 atoms): 179 s on 8 vCPUs (AMD EPYC 9755).", "PBEsol saddle search and search for lower states, in the DFT code (181 atoms): 221 s on 8 vCPUs (AMD EPYC 9755)."]}